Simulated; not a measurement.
{"formula": "Zn2FeWO6", "space_group": "P1", "property": "orbital make-up of the electronic states", "method": {"name": "r²SCAN+U (U = 2.5 eV on Fe and 3 eV on W), with Löwdin's projections of the states", "program": "our DFT code", "known_error": "In our tests on eleven compounds of Cr to Ni, VASP's U, which acts on other orbitals than our DFT code's, gave the d states 1 to 9 points more of the valence edge, in one made the lowest empty state another band's, and moved the d states' centre up by up to 0.4 eV and the anion's p down by up to 0.6 in the five where those were compared, while another choice of orbitals often changes a share by 10 to 60% of itself."}, "notes": ["Our DFT code projects the states on free atoms' orbitals, made orthogonal by Löwdin's method, and our own script averages over energy, so counts and shares are approximate.", "A shell's centre is the mean energy of the middle 80% of its filled states, over all its element's atoms, and its marks are the means around their 10% and 90% points. Its count includes its share of the bonds, so a formally empty shell has one too.", "What a shell has below the lowest energy that is counted, as in the 2s bands of N, O and F, is left out, so its count can be short.", "In our tests against measurement (in arXiv:1505.05245 and arXiv:2007.11150), r²SCAN put the d states of Zn and Cd 1.6 to 3.2 eV too high.", "Energies are from the valence-band top, and states are counted down to −12 eV, or −17 for Zn 3d. A shell may have gaps between its marks, so its centre is a mean and needn't be a level. Weight in a distant band can pull a mark far out, and the centre too.", "The U lowers the filled states of the shell that it acts on and raises the empty ones, so these figures depend on its size.", "The shares of the highest filled and the lowest empty state are means over any states that are degenerate with them. Those within 0.3 eV can differ, since a flatter band nearby can outweigh that state.", "The rest of the states lies in shells that aren't named, such as most elements' outer s, or in no orbital, as between the atoms. Most metals' empty p shells aren't projected on, so their neighbours' counts and shares take in part of that weight.", "These states are calculated without spin–orbit coupling, which would split W 5d.", "The remaining notes are on the crystal's structure and ground state.", "In our tests on oxides, the gap in r²SCAN with a U missed measured ones by 0.5 eV on average, and was about as often too wide as too narrow.", "r²SCAN+U can choose the wrong magnetic order, or give one to a crystal that really has none."], "caution": "The crystal's structure or ground state is in some doubt; see the notes after the results.", "values": {"filled_shells": {"Zn 3d": {"electrons_per_atom": 9.9, "centre_eV": -6.01, "lower_mark_eV": -7.1, "upper_mark_eV": -3.9}, "Fe 3d": {"electrons_per_atom": 6.1, "centre_eV": -3.35, "lower_mark_eV": -6.2, "upper_mark_eV": -0.3}, "W 5d": {"electrons_per_atom": 3.0, "centre_eV": -6.06, "lower_mark_eV": -7.6, "upper_mark_eV": -3.3}, "O 2p": {"electrons_per_atom": 5.1, "centre_eV": -4.35, "lower_mark_eV": -7.3, "upper_mark_eV": -2.0}}, "shares_within_0.3_eV_of_the_valence_band_top_percent": {"Fe 3d": 87, "O 2p": 10, "W 5d": 2, "the rest": 1}, "shares_within_0.3_eV_of_the_conduction_band_bottom_percent": {"W 5d": 61, "O 2p": 20, "Fe 3d": 5, "the rest": 15}, "shares_of_the_highest_filled_state_percent": {"Fe 3d": 84, "O 2p": 13, "W 5d": 1, "the rest": 1}, "shares_of_the_lowest_empty_state_percent": {"W 5d": 61, "O 2p": 16, "Fe 3d": 7, "the rest": 16}}, "structure": {"cell": {"a": 5.173, "b": 5.198, "c": 5.505, "alpha": 91.32, "beta": 117.14, "gamma": 119.27}, "sites": [["Zn", "1a", 0, 0, 0], ["Zn", "1a", 0.0673, 0.534, 0.6097], ["Fe", "1a", 0.485, 0.2409, 0.736], ["W", "1a", 0.4946, 0.748, 0.2449], ["O", "1a", 0.0117, 0.6405, 0.9567], ["O", "1a", 0.3155, 0.3617, 0.9542], ["O", "1a", 0.3262, 0.4987, 0.4425], ["O", "1a", 0.5921, 0.9462, 0.965], ["O", "1a", 0.6052, 0.113, 0.4529], ["O", "1a", 0.9393, 0.8259, 0.4436]], "relaxed_in": "r²SCAN+U (U = 2.5 eV on Fe and 3 eV on W)", "starting_structure": "a calculated one from the Alexandria database"}, "ground_state": {"method": "r²SCAN+U", "program": "our DFT code", "energy_above_hull_meV_per_atom": 64, "magnetic_order": "antiferromagnetic"}, "notes_on_the_results": {"notes": ["The remaining notes are on the crystal's structure and ground state.", "The electrons with a U may settle in several states, and this is the lowest that a search found in this cell."]}, "run_times": {"this_property": ["Our DFT code, r²SCAN+U single point with density of states (20 atoms, 108 k-points, 1,014-point k-mesh for the density of states, spin-polarised): 10 min on 16 vCPUs (AMD EPYC)."]}}